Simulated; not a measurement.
{"formula": "Ce2NiS4", "space_group": "P2_1/m", "property": "orbital make-up of the electronic states", "method": {"name": "r²SCAN, with Löwdin's projections of the states", "program": "our DFT code", "known_error": "In our tests on 61 crystals, our DFT code and VASP agreed within 0.05 eV on a centre and 1 point on a share nine times in ten, but another choice of orbitals often changes a share by 10 to 60% of itself, and typically moves a centre by 0.1 eV, or by 0.3 for an early metal's d and 0.7 for a metal's p."}, "notes": ["Our DFT code projects the states on free atoms' orbitals, made orthogonal by Löwdin's method, and our own script averages over energy, so counts and shares are approximate.", "A shell's centre is the mean energy of the middle 80% of its filled states, over all its element's atoms, and its marks are the means around their 10% and 90% points. Its count includes its share of the bonds, so a formally empty shell has one too.", "Energies are from the Fermi level, and states are counted down to −12 eV, or −17 for Ce 5d and S 3p. A shell may have gaps between its marks, so its centre is a mean and needn't be a level. Weight in a distant band can pull a mark far out, and the centre too.", "Densities of states are of both spins, and are converged to about 5%, except beside narrow peaks and in dips. Those at the Fermi level are averaged over about 0.1 eV, so beside a steep edge they take in its tail.", "The rest of the states lies in shells that aren't named, such as most elements' outer s, or in no orbital, as between the atoms. Most metals' empty p shells aren't projected on, so their neighbours' counts and shares take in part of that weight.", "The d shell of Ce is wide enough to take in part of the neighbours' states, so its weight in the filled states and at the Fermi level can be too high.", "These states are calculated without spin–orbit coupling, which would split Ce 4f.", "The remaining notes are on the crystal's structure and ground state.", "r²SCAN leaves the 4f electron of trivalent Ce at the Fermi level, which can make an insulator a metal. A partly filled 4f shell has several states in r²SCAN, and a calculation can end in one that is up to 0.1 eV per atom above the lowest.", "Without a U, r²SCAN can turn an insulating sulfide or selenide with moments into a metal, as r²SCAN did GaV₄S₈ in our tests, though most such metals had no gap in HSE06 either.", "r²SCAN can give a metal moments that are too large, or that the real one lacks, and can choose the wrong order."], "caution": "The crystal's structure or ground state is in some doubt; see the notes after the results.", "values": {"filled_shells": {"Ce 5d": {"electrons_per_atom": 1.9, "centre_eV": null, "lower_mark_eV": null, "upper_mark_eV": -1.1}, "Ce 4f": {"electrons_per_atom": 1.2, "centre_eV": -0.44, "lower_mark_eV": -2.7, "upper_mark_eV": 0.0}, "Ni 3d": {"electrons_per_atom": 8.7, "centre_eV": -1.92, "lower_mark_eV": -4.1, "upper_mark_eV": -0.5}, "S 3p": {"electrons_per_atom": 4.5, "centre_eV": -3.56, "lower_mark_eV": -5.2, "upper_mark_eV": -1.4}}, "states_at_the_fermi_level_per_eV_per_atom": 0.71, "mean_states_per_eV_per_atom_in_ranges_from_the_fermi_level": {"−1.5 to 0 eV": 0.91, "−0.3 to 0 eV": 0.97, "0 to 0.3 eV": 0.28, "0 to 1.5 eV": 1.54}, "shares_at_the_fermi_level_percent": {"Ce 4f": 80, "Ni 3d": 9, "S 3p": 7, "Ce 5d": 2, "the rest": 1}, "states_at_the_fermi_level_per_eV_per_atom_of_its_element": {"Ce 5d": 0.052, "Ce 4f": 2.01, "Ni 3d": 0.45, "S 3p": 0.092}}, "structure": {"cell": {"a": 6.586, "b": 5.767, "c": 7.991, "beta": 107.23}, "sites": [["Ce", "2e", 0.2293, 0.25, 0.4315], ["Ce", "2e", 0.2477, 0.25, 0.9387], ["Ni", "2e", 0.7431, 0.25, 0.8157], ["S", "2e", 0.9198, 0.25, 0.0974], ["S", "2e", 0.9274, 0.25, 0.6184], ["S", "4f", 0.4928, 0.5068, 0.7438]], "relaxed_in": "r²SCAN", "starting_structure": "a calculated one from the Alexandria database"}, "ground_state": {"method": "r²SCAN", "program": "our DFT code", "energy_above_hull_meV_per_atom": 62, "magnetic_order": "ferrimagnetic", "kind_of_order_is_decided_in_this_method": false}, "notes_on_the_results": {"notes": ["Part of Ce 5d lies far down, among the s bands, which pull its lower mark down to −12.4 eV, and can pull its centre too, which comes out at −4.38 eV, so neither is given as a value.", "Within 1.5 eV of the Fermi level the density of states, per eV and atom and averaged over about 0.1 eV, is highest (4.49) at the upper end of that range. Within 1.5 eV of the Fermi level it is lowest (0.20) at +0.25 eV.", "The remaining notes are on the crystal's structure and ground state.", "The magnetic order is undecided, since the lowest states are too close to rank with confidence."]}, "run_times": {"this_property": ["Our DFT code, r²SCAN single point with density of states (14 atoms, 180 k-points, 1,188-point k-mesh for the density of states, spin-polarised): 5.6 min on 16 vCPUs (AMD EPYC).", "Our DFT code, r²SCAN single point with density of states (14 atoms, 630 k-points, 1,188-point k-mesh for the density of states, spin-polarised): 30 min on 32 vCPUs (Intel Xeon).", "Our DFT code, r²SCAN single point with density of states, with its SCF unconverged (14 atoms, 630 k-points, 1,188-point k-mesh for the density of states, spin-polarised): 6.1 min on 16 vCPUs (AMD EPYC).", "Together these used 19 vCPU-hours."]}}